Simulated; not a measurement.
{"material": "amorphous SiO₂/largely crystalline HfO₂ with an oxide layer of 50% Nd and 50% U, at 3.6×10¹⁴ cations/cm²", "family": "thinner and thicker dipole layers between amorphous silica and largely crystalline hafnia", "design": {"dopant": "U", "codopant": "Nd", "share": 50, "cations": 4}, "added_cations_1e14_per_cm2": {"Nd": 1.81, "U": 1.81}, "method": "Learned potentials made this structure. NEP89 quenched the two films, and PET-MAD relaxed them, and then, with every mass set to 25 u, melted the middle of the stack at 5000 K, held it at 3200 K for 4.5 ps, cooled it to 1400 K in 9 ps and then to 100 K, and relaxed it. r²SCAN in our DFT code at 500 eV (PAW, Γ point, dipole correction) then relaxed it for up to 12 steps, towards 0.12 eV/Å. Atoms tagged 0 stayed where the potentials put them, and those tagged 2 moved as one body. The undoped stacks' and crystalline oxides' values were calculated beforehand in our DFT code, with the same PAW files. A threshold shift is the vacuum step of a blank, which is the same stack with a layer of HfO₂, less this stack's. The learned potential is poor for open 4f shells, so it melted La in place of Nd, and only the DFT relaxation tells the two apart. There Nd is trivalent, with its 4f electrons held in the core, so their levels are left out of the gap. The blank's layer has as many cations as this one. What HSE06 adds to the blank is taken from a blank with eight. No cell was tested for whether bonds still join the silica to the hafnia.", "check_against_measurements": "At this dose the method failed its check. With La, Al and Y, mean shifts from the blank were 0.165 V off, where predicting no shift gives 0.166, though the three came out in the measured order. From the stack with no layer, which wasn't the check's zero, they were 0.05 V off. The measured values were interpolated or scaled from other doses, and the other elements and quantities are unchecked at this one. No measured shift was compared for Nd. No measured shift was compared for U.", "limits": "There is no silicon channel, gate metal or fixed charge, and the layer was put at the interface by hand. The potentials have no explicit long-range electrostatics. PET-MAD's energies favour large dipoles more than r²SCAN's do, so it probably exaggerates differences between layers. The slab's free faces can set its gap. The melt's height is fixed by an assumed volume for each oxide, which the added thickness mostly repeats.", "note": "This is one small glass. Its step scatters from glass to glass by 0.6 to 1.2 V, depending on the layer, so only the mean of many is a prediction. A state's shares are as our DFT code divides it among the atoms, and another division would give other shares.", "caution": "Some of these results are doubtful; see the notes after them.", "zero_of_the_shifts": "The blank only adds HfO₂ to HfO₂, which should shift nothing, yet its vacuum step lies 0.21 ± 0.05 V from that of the stack with no layer, for an unknown cause. So the zero of these shifts is unsure by about that much, and those from the blank were mostly more negative than the measured ones.", "threshold_shift_of_all_cells_V": {"mean": -0.228, "standard_error": 0.063, "cells": 125, "mean_from_the_stack_with_no_layer": -0.016}, "r2SCAN": {"vacuum_step_hafnia_less_silica_eV": -0.989, "slab_gap_eV": 1.2, "highest_filled_state_shares": {"O": 0.95, "Si": 0.0, "Hf": 0.04, "U": 0.0, "Nd": 0.0}, "lowest_empty_state_shares": {"O": 0.1, "Si": 0.0, "Hf": 0.0, "U": 0.9, "Nd": 0.0}, "threshold_shift_V": 0.312, "largest_force_left_eV_per_angstrom": 0.047, "dopants": {"Nd": {"effective_coordination_number": 4.57, "oxygen_bond_angstrom": 2.322, "share_of_its_oxygens_on_Si": 0.4, "share_of_its_oxygens_on_Hf": 0.8}, "U": {"effective_coordination_number": 4.94, "oxygen_bond_angstrom": 2.041, "share_of_its_oxygens_on_Si": 0.5, "share_of_its_oxygens_on_Hf": 0.4}}, "Si_O_Si_bridges": 41, "oxygens_on_one_Si": 14, "O_O_bonds": 0}, "structure_from_the_learned_potentials": {"cell_angstrom": [10.5, 10.5, 28.0], "elements": "O Si O Si O O O O O O Si O Si O O O O Si O Si O O O Si O O Si O O O O Si Si Si O O Si O Si O O O O O O O Si Si Si O Si O Si Si O Si O O O O Si O Si Si O O O O O O Si O O Hf O O O O O O O Hf O O Hf O O Hf Hf Hf Hf O O O O O Hf O O O O O Hf O Hf Hf Hf O Hf O Hf Hf O O O Hf O Hf Hf O O O O Hf O O O O O O Hf O O Hf O O Hf O O Hf Hf O O O O U Nd U O O O O O O Nd O O", "tags": "1000110001011011010110111001100111110001110011100010011110000100000001001121121222111222111222112121122121211221121121122122122221122211211222111111111111111", "positions_angstrom": [[0.916, 3.42, 10.112], [8.499, 0.38, 6.356], [6.005, 5.307, 7.948], [9.253, 5.872, 6.891], [0.109, 6.001, 10.954], [6.911, 3.522, 9.882], [2.183, 1.842, 8.137], [8.112, 10.235, 7.799], [0.698, 2.908, 6.216], [6.754, 8.73, 8.988], [9.8, 2.844, 7.063], [9.108, 8.249, 10.206], [0.945, 1.984, 9.294], [5.594, 0.103, 7.33], [2.568, 5.312, 10.931], [8.461, 2.006, 11.464], [1.512, 9.627, 7.805], [6.204, 8.021, 15.081], [10.091, 1.973, 8.4], [7.958, 7.626, 9.252], [4.337, 4.069, 9.559], [7.318, 10.379, 5.344], [6.689, 0.92, 9.702], [3.845, 4.341, 11.07], [5.895, 2.079, 11.875], [7.854, 5.862, 6.058], [1.434, 7.113, 6.042], [4.805, 7.865, 18.881], [2.84, 8.563, 9.788], [1.994, 0.681, 5.776], [9.397, 4.352, 7.43], [0.695, 10.278, 11.665], [9.001, 1.598, 12.964], [1.092, 4.696, 11.149], [8.77, 6.964, 12.457], [3.426, 7.911, 12.372], [5.011, 2.874, 6.141], [5.503, 6.865, 5.841], [4.252, 7.87, 5.848], [9.955, 5.567, 17.174], [4.772, 1.48, 14.204], [0.756, 0.712, 10.309], [9.069, 6.907, 8.154], [4.816, 9.271, 5.133], [0.456, 8.642, 11.747], [9.783, 2.784, 13.712], [0.802, 3.269, 14.007], [2.5, 8.381, 8.197], [2.096, 2.129, 6.532], [8.59, 2.023, 6.334], [3.341, 9.064, 11.288], [5.71, 4.23, 5.56], [5.738, 3.947, 8.824], [9.905, 7.439, 11.365], [7.61, 8.716, 14.822], [7.02, 2.117, 10.738], [1.54, 9.29, 14.85], [1.685, 7.072, 7.661], [0.053, 6.23, 5.923], [9.991, 10.393, 6.05], [1.025, 9.971, 6.275], [5.026, 5.136, 11.844], [6.66, 10.376, 8.511], [6.28, 5.552, 6.347], [3.852, 8.416, 7.315], [5.303, 1.534, 5.259], [3.381, 3.003, 6.107], [5.571, 2.79, 7.686], [1.128, 8.597, 5.447], [10.105, 0.409, 12.688], [5.718, 0.02, 5.706], [2.946, 6.941, 5.356], [10.311, 0.421, 16.859], [9.89, 1.311, 18.714], [6.476, 9.228, 21.048], [7.919, 3.52, 15.668], [6.438, 10.316, 17.233], [6.474, 3.981, 21.049], [3.057, 5.391, 17.125], [8.227, 3.655, 22.86], [8.226, 8.906, 22.86], [4.724, 5.095, 21.342], [4.66, 0.011, 19.135], [1.238, 0.573, 19.209], [1.265, 4.357, 17.216], [9.975, 9.229, 21.044], [1.233, 1.212, 22.807], [8.225, 10.344, 21.334], [4.666, 3.992, 17.516], [3.097, 1.338, 18.744], [6.407, 1.288, 18.635], [9.978, 1.254, 20.853], [4.727, 1.212, 22.807], [2.973, 3.982, 21.05], [0.997, 4.282, 15.241], [5.921, 6.85, 13.987], [4.727, 10.342, 21.335], [6.52, 4.994, 17.454], [1.224, 3.652, 22.867], [1.095, 4.15, 12.669], [7.199, 6.526, 10.251], [6.476, 6.505, 20.858], [2.975, 7.758, 22.439], [5.008, 4.04, 15.335], [2.975, 2.506, 22.434], [6.478, 6.625, 18.653], [9.976, 2.508, 22.435], [1.144, 7.826, 18.719], [1.532, 0.429, 15.774], [1.221, 8.906, 22.861], [1.225, 5.093, 21.342], [10.049, 6.729, 18.828], [4.746, 2.59, 19.035], [2.978, 1.259, 20.847], [8.273, 5.31, 19.263], [2.952, 6.814, 18.636], [4.721, 3.653, 22.863], [4.666, 9.2, 17.312], [4.166, 1.236, 12.345], [9.979, 3.978, 21.048], [8.218, 1.216, 22.804], [1.265, 5.28, 19.161], [1.232, 6.465, 22.811], [1.224, 10.345, 21.334], [7.74, 1.291, 13.952], [2.98, 6.508, 20.855], [2.974, 9.233, 21.052], [9.975, 6.504, 20.857], [8.227, 6.464, 22.813], [3.138, 0.213, 16.995], [8.44, 4.148, 17.534], [6.474, 1.255, 20.848], [4.727, 8.902, 22.86], [6.476, 7.756, 22.439], [8.305, 7.719, 18.46], [2.648, 2.861, 17.495], [9.976, 7.761, 22.436], [3.132, 7.953, 16.943], [4.681, 5.343, 19.167], [6.474, 2.507, 22.432], [8.227, 5.094, 21.34], [4.726, 6.462, 22.817], [6.193, 7.617, 16.721], [5.88, 2.315, 16.902], [1.639, 1.895, 14.373], [6.331, 2.703, 14.797], [2.983, 7.57, 14.577], [6.896, 5.965, 12.251], [8.045, 2.513, 18.626], [2.316, 10.301, 12.018], [4.842, 8.945, 15.138], [10.322, 3.06, 17.817], [3.385, 2.92, 11.706], [7.235, 4.368, 13.184], [8.443, 9.319, 16.782], [8.308, 0.073, 19.144], [4.6, 10.087, 11.242]]}, "structure_after_r2SCAN": {"cell_angstrom": [10.5, 10.5, 28.0], "elements": "O Si O Si O O O O O O Si O Si O O O O Si O Si O O O Si O O Si O O O O Si Si Si O O Si O Si O O O O O O O Si Si Si O Si O Si Si O Si O O O O Si O Si Si O O O O O O Si O O Hf O O O O O O O Hf O O Hf O O Hf Hf Hf Hf O O O O O Hf O O O O O Hf O Hf Hf Hf O Hf O Hf Hf O O O Hf O Hf Hf O O O O Hf O O O O O O Hf O O Hf O O Hf O O Hf Hf O O O O U Nd U O O O O O O Nd O O", "tags": "1000110001011011010110111001100111110001110011100010011110000100000001001121121222111222111222112121122121211221121121122122122221122211211222111111111111111", "positions_angstrom": [[1.012, 3.515, 9.873], [8.499, 0.38, 6.356], [6.005, 5.307, 7.948], [9.253, 5.872, 6.891], [0.134, 6.046, 10.641], [6.899, 3.526, 9.903], [2.183, 1.842, 8.137], [8.112, 10.235, 7.799], [0.698, 2.908, 6.216], [6.718, 8.733, 8.949], [9.8, 2.844, 7.063], [9.062, 8.327, 10.153], [0.966, 2.006, 9.249], [5.594, 0.103, 7.33], [2.602, 5.398, 10.895], [8.495, 1.972, 11.436], [1.512, 9.627, 7.805], [6.539, 8.198, 14.718], [10.091, 1.973, 8.4], [7.958, 7.676, 9.176], [4.33, 4.108, 9.529], [7.318, 10.379, 5.344], [6.706, 0.926, 9.698], [3.866, 4.409, 11.038], [5.9, 2.101, 11.917], [7.854, 5.862, 6.058], [1.434, 7.113, 6.042], [5.198, 8.082, 18.489], [2.893, 8.586, 9.753], [1.994, 0.681, 5.776], [9.397, 4.352, 7.43], [0.764, 10.214, 11.56], [9.115, 1.477, 12.88], [1.113, 4.766, 10.914], [8.87, 6.861, 12.29], [3.672, 7.91, 12.227], [5.011, 2.874, 6.141], [5.503, 6.865, 5.841], [4.252, 7.87, 5.848], [10.336, 5.742, 16.676], [4.859, 1.478, 14.158], [0.813, 0.778, 10.306], [9.069, 6.907, 8.154], [4.816, 9.271, 5.133], [0.555, 8.581, 11.537], [10.05, 2.523, 13.666], [1.045, 3.15, 13.646], [2.5, 8.381, 8.197], [2.096, 2.129, 6.532], [8.59, 2.023, 6.334], [3.462, 9.102, 11.216], [5.71, 4.23, 5.56], [5.738, 3.947, 8.824], [9.953, 7.439, 11.181], [7.942, 8.831, 14.372], [7.016, 2.106, 10.766], [1.893, 9.265, 14.577], [1.685, 7.072, 7.661], [0.053, 6.23, 5.923], [9.991, 10.393, 6.05], [1.025, 9.971, 6.275], [5.088, 5.167, 11.804], [6.66, 10.376, 8.511], [6.28, 5.552, 6.347], [3.852, 8.416, 7.315], [5.303, 1.534, 5.259], [3.381, 3.003, 6.107], [5.571, 2.79, 7.686], [1.128, 8.597, 5.447], [10.115, 0.22, 12.576], [5.718, 0.02, 5.706], [2.946, 6.941, 5.356], [10.628, 0.517, 16.421], [10.256, 1.489, 18.259], [6.85, 9.439, 20.59], [8.131, 3.592, 15.275], [6.789, 10.57, 16.777], [6.847, 4.192, 20.591], [3.371, 5.677, 16.584], [8.6, 3.866, 22.402], [8.6, 9.118, 22.402], [5.098, 5.307, 20.884], [5.033, 0.232, 18.692], [1.609, 0.787, 18.747], [1.616, 4.543, 16.788], [10.348, 9.441, 20.586], [1.606, 1.424, 22.349], [8.598, 10.555, 20.876], [4.982, 4.216, 17.121], [3.47, 1.565, 18.316], [6.783, 1.505, 18.236], [10.352, 1.466, 20.395], [5.1, 1.424, 22.349], [3.346, 4.194, 20.592], [1.415, 4.12, 14.858], [6.166, 6.901, 13.781], [5.1, 10.554, 20.877], [6.869, 5.214, 17.014], [1.597, 3.864, 22.409], [0.923, 4.127, 12.366], [7.208, 6.53, 10.122], [6.849, 6.717, 20.4], [3.348, 7.97, 21.981], [5.238, 4.168, 14.926], [3.348, 2.717, 21.976], [6.866, 6.838, 18.214], [10.349, 2.72, 21.977], [1.494, 8.023, 18.301], [1.865, 0.439, 15.38], [1.594, 9.117, 22.403], [1.599, 5.305, 20.884], [10.411, 6.915, 18.36], [5.128, 2.819, 18.662], [3.351, 1.47, 20.389], [8.659, 5.512, 18.785], [3.307, 7.027, 18.228], [5.095, 3.864, 22.405], [5.041, 9.435, 16.943], [4.049, 1.286, 12.38], [10.352, 4.189, 20.59], [8.592, 1.427, 22.346], [1.64, 5.479, 18.703], [1.605, 6.677, 22.353], [1.598, 10.557, 20.876], [7.88, 1.199, 13.895], [3.353, 6.72, 20.397], [3.347, 9.445, 20.594], [10.348, 6.716, 20.399], [8.601, 6.676, 22.355], [3.466, 0.418, 16.587], [8.788, 4.337, 17.048], [6.847, 1.467, 20.39], [5.1, 9.114, 22.402], [6.85, 7.968, 21.981], [8.698, 7.934, 17.972], [3.054, 3.142, 17.153], [10.349, 7.972, 21.978], [3.49, 8.225, 16.624], [5.0, 5.566, 18.703], [6.847, 2.719, 21.974], [8.601, 5.306, 20.882], [5.099, 6.674, 22.359], [6.566, 7.861, 16.352], [6.133, 2.517, 16.536], [2.034, 1.802, 13.774], [6.49, 2.726, 14.483], [3.398, 7.535, 14.441], [6.994, 5.933, 12.077], [8.404, 2.72, 18.151], [2.365, 10.241, 11.94], [5.159, 9.081, 14.748], [10.685, 3.237, 17.378], [3.404, 3.017, 11.698], [7.448, 4.293, 12.858], [8.731, 9.557, 16.346], [8.656, 0.282, 18.684], [4.626, 10.23, 11.18]]}, "notes_on_the_results": {"known_limit": "Where our DFT code holds a lanthanide's 4f shell in the core, it uses pslibrary's PAW files with an added f projector. That projector was set by agreement with VASP, so a repeat in VASP isn't wholly independent. "}, "run_times": ["melt and quench of 2 cells with the learned potential PET-MAD, 64 runs (157 atoms): 1,991 to 5,179 s each on 4 vCPUs (AMD EPYC, Intel Xeon).", "r²SCAN relaxation in our DFT code, 126 runs (157 atoms): 367 to 2,082 s each on 16 vCPUs (AMD EPYC, Intel Xeon).", "HSE06 single point in our DFT code, 4 runs (157 atoms): 545 to 947 s each on 16 vCPUs (AMD EPYC)."]}